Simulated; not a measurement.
{"formula": "LiSrAl3N4", "space_group": "P-1", "property": "relaxed structure and ground state", "method": {"name": "r²SCAN", "program": "VASP 6.6.1", "in_general": "The crystal is relaxed with density functional theory in VASP, a plane-wave PAW code, using r²SCAN, a meta-GGA functional, with spin. DFT starts from a learned potential's guess (PET-MAD or PET-OMat) where that lies near the starting structure, and from the starting structure too where the guess goes far. A few collinear magnetic orders are tried wherever a moment survives, and the relaxation keeps the starting symmetry unless such an order lowers it. All this is at 0 K, for perfectly ordered crystals, without zero-point energy, spin–orbit coupling, a Hubbard U or long-range dispersion forces. VASP gives the energies, forces and stresses, and our own optimiser moves the atoms and the cell, with the stress corrected for the finite cutoff."}, "values": {"volume_Å3_per_atom": 11.47, "density_g_per_cm3": 3.73, "formation_energy_eV_per_atom": -1.375, "cohesive_energy_eV_per_atom": 5.07, "band_gap_eV": 3.45, "least_direct_gap_eV": 3.65, "magnetic_order": "none"}, "structure": {"cell": {"a": 5.835, "b": 7.471, "c": 9.914, "alpha": 83.62, "beta": 76.82, "gamma": 79.59}, "sites": [["Li", "2i", 0.031, 0.1741, 0.3883], ["Li", "2i", 0.289, 0.3208, 0.8553], ["Sr", "2i", 0.4761, 0.1158, 0.1283], ["Sr", "2i", 0.4959, 0.3659, 0.3728], ["Al", "2i", 0.031, 0.9391, 0.1244], ["Al", "2i", 0.0524, 0.4543, 0.6232], ["Al", "2i", 0.0637, 0.7038, 0.8669], ["Al", "2i", 0.3219, 0.0569, 0.6003], ["Al", "2i", 0.3251, 0.5596, 0.1019], ["Al", "2i", 0.332, 0.7914, 0.3525], ["N", "2i", 0.1139, 0.4173, 0.2201], ["N", "2i", 0.1261, 0.1449, 0.9959], ["N", "2i", 0.151, 0.6321, 0.4715], ["N", "2i", 0.1591, 0.9094, 0.7388], ["N", "2i", 0.3016, 0.7907, 0.1675], ["N", "2i", 0.3309, 0.2952, 0.6438], ["N", "2i", 0.3373, 0.0225, 0.4119], ["N", "2i", 0.349, 0.5689, 0.9075]], "relaxed_in": "r²SCAN", "starting_structure": "a calculated one from the Materials Project", "before_relaxation": {"space_group": "P-1", "cell": {"a": 5.885, "b": 7.531, "c": 9.998, "alpha": 83.58, "beta": 76.82, "gamma": 79.55}, "sites": [["Li", "2i", 0.0327, 0.1745, 0.3875], ["Li", "2i", 0.2906, 0.3201, 0.8559], ["Sr", "2i", 0.4762, 0.1165, 0.1283], ["Sr", "2i", 0.4975, 0.3653, 0.3737], ["Al", "2i", 0.0309, 0.9382, 0.1246], ["Al", "2i", 0.052, 0.4543, 0.6234], ["Al", "2i", 0.0642, 0.7037, 0.867], ["Al", "2i", 0.3211, 0.0572, 0.6], ["Al", "2i", 0.3244, 0.559, 0.1023], ["Al", "2i", 0.3319, 0.7915, 0.3521], ["N", "2i", 0.1137, 0.4163, 0.2202], ["N", "2i", 0.1263, 0.1449, 0.9961], ["N", "2i", 0.1512, 0.6319, 0.4711], ["N", "2i", 0.1591, 0.9097, 0.7389], ["N", "2i", 0.302, 0.7906, 0.1673], ["N", "2i", 0.3308, 0.2953, 0.644], ["N", "2i", 0.338, 0.0226, 0.4116], ["N", "2i", 0.3492, 0.5691, 0.9077]]}}, "notes_on_the_results": {"notes": ["Relaxed LiSrAl₃N₄: space group P-1, 36 atoms in the primitive cell, 11.47 Å³ per atom, 3.73 g/cm³", "Neighbours: Li1 and Li2 have 4 N (3 at 1.98 to 2.09 and 1 at 2.35 to 2.36 Å) [LiN₄, with angles of 88 to 122°]. Sr1 and Sr2 have 8 N at 2.63 to 2.99 Å [SrN₈ cube; more N from 3.53 Å]. Al1 and Al4 have 4 N at 1.86 to 1.96 Å and 2 Al at 2.61 to 2.64 Å [AlN₄, with angles of 94 to 119°]. Al2, Al3, Al5 and Al6 have 4 N at 1.87 to 1.96 Å and 1 Al at 2.63 to 2.64 Å [AlN₄, with angles of 93 to 119°]. N1 and N5 have 3 Al at 1.86 to 1.89 Å, 1 Li at 2.35 to 2.36 Å and 2 Sr at 2.76 to 2.99 Å. N2, N3, N4, N6, N7 and N8 have 3 Al at 1.86 to 1.96 Å, 1 Li at 1.98 to 2.09 Å and 2 Sr at 2.63 to 2.88 Å. The shortest Li–Al distance is 2.70 Å, Sr–Al 3.09 Å, Sr–Sr 3.17 Å, Li–Sr 3.22 Å and Li–Li 3.24 Å.", "Formation energy: −1.375 eV per atom, from bcc Li (space group Im-3m), fcc Sr (space group Fm-3m, ferromagnetic in r²SCAN, unlike the real metal; the moments lower it by about 8 meV per atom), fcc Al (space group Fm-3m) and N₂ molecules.", "Magnetism: no moments survive from a start with parallel spins.", "Band gap (r²SCAN): 3.45 eV, indirect, from a point near k = (0.13, 0.33, 0.5) to the zone-boundary point k = (0.5, 0.5, 0.5). The least direct gap is 3.65 eV, at a point near k = (0.22, 0.39, 0.54). Here k is in the reciprocal axes of the conventional cell."]}, "run_times": {"this_calculation": ["The learned potential PET-MAD, first guess at the structure, which DFT may not use (36 atoms): 16 s on 4 vCPUs (AMD EPYC).", "VASP, r²SCAN single point, 2 runs (36 atoms): 7.0 min (18 k-points, spin-polarised, light settings) and 12 min (60 k-points) on 16 vCPUs (AMD EPYC).", "The learned potential PET-OMat, finite-difference Hessian to precondition DFT's relaxation (36 atoms): 20 s on 4 vCPUs (Intel Xeon).", "VASP, r²SCAN relaxation (36 atoms, 18 k-points, 3 steps): 13 min on 16 vCPUs (AMD EPYC).", "VASP, r²SCAN single point with band energies (36 atoms, 30 k-points, bands at 200 k-points): 43 min on 16 vCPUs (AMD EPYC).", "Together these used 20 vCPU-hours."]}}